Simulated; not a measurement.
{"material": "amorphous Ca₀.₆Si₀.₄O₁.₄ on monolayer WSe₂", "family": "amorphous insulators on monolayer channels", "design": {"channel": "WSe2", "host": "Ca", "guest": "Si", "share": 0.4, "nitrogen": 0}, "what": "one periodic stack of amorphous Ca₀.₆Si₀.₄O₁.₄ and monolayer WSe₂, with two interfaces", "formula": "Ca33W12H8O81Se24Si22", "method": "A stack is periodic, with one perfect trigonal prismatic sheet of 12 formula units between the two faces of a film of the insulator. The film was melted and quenched alone by the learned potential PET-MAD, with every mass set to 25 u, and four hydrogens on each face, which extra anions balance (two H₂O in an oxide). Restraints kept it within 21 Å, the anions apart, and each hydrogen on an anion near its face. That potential, with D3's dispersion, laid the sheet on the film and set the stack's height. Then r²SCAN+rVV10 relaxed its atoms for up to about eight steps at Γ, and r²SCAN at one other k-point lined up the sheet and the film's middle by the potentials at their atoms. The insulator's edges are medians over 6 cells of the glass alone, which PET-MAD quenched and r²SCAN relaxed. They are from PBE0 with 1/ε∞ of exact exchange, in one snapshot of PET-MAD's zero-point and 300 K vibrations. The sheet is cut from the 2H crystal, as r²SCAN+rVV10 relaxes that. Its edges are the free sheet's in HSE06, each moved as spin–orbit coupling moves r²SCAN's. The code is our DFT code, but for the crystal, the spin–orbit shifts and the glass's ε∞, which are VASP's.", "check_against_measurements": {"summary": "This method failed its check, against 20 barriers for holes by photoemission on MoS₂ and WS₂ of one or more layers. A change of insulator was 1.31 eV off (root mean square), where 0.5 was allowed and predicting no change gives 1.28. The values were 1.0 eV off, and the worst, one each of TiO₂ and ZnO, 2.5 eV. Three changes of channel on silica were 0.95 eV off, against 0.57. Six conduction edges by internal photoemission were from 0.4 eV too low to 1.4 eV too high. These figures are from before hydrogen was tethered to the anions in the melt. The channel's gap, which the barrier for electrons subtracts, is unchecked, as are the density, the permittivity and the bonds.", "properties": {}}, "caveats": ["The barriers rest on the dipoles of the film's faces, which the potential and the assumed amount of hydrogen set, and the standard errors leave that out. The potential feels no long-range field, and nothing keeps a film unpolarised. So a stack's barriers are for the film's middle, between faces whose own can differ by 2 eV. An insulator that is grown on a sheet may meet it quite differently, and its screening of the sheet's gap isn't included.", "A stack has a gap if r²SCAN gives it over 0.3 eV at its one k-point. The others are averaged in, and the mean is unsound if they are the majority.", "By our own rule, a cell is partly crystallised if its cations' strongest Bragg peak is over half a perfect crystal's. Glassy ones have 0.15 to 0.4 of it, and some lie between.", "The hybrid's gaps of these glasses can miss those of real films by about 2 eV either way. Silica's is 9.9 eV against a measured 8.9 (Afanas'ev and Stesmans, 2000).", "The quick quench leaves defects in some films, such as molecules of water, or silicon with under four anions."], "this_stack": {"electron_barrier_ev": 2.474, "hole_barrier_ev": 2.538, "r2scan_gap_at_one_k_point_ev": 1.919}, "mean_of_all_stacks": {"electron_barrier_ev": 2.675, "hole_barrier_ev": 2.337, "percent_with_a_gap": 100.0}, "partly_crystallised": false, "strongest_bragg_peak_of_the_cations": 0.302, "closest_pair_across_without_hydrogen": {"atoms": "Se–O", "angstrom": 2.73}, "hydrogens_on_no_anion": 0, "quench_ps": 14.7, "structure_from_learned_potential": {"lattice_angstrom": [[11.424, 0.0, 0.0], [-5.712, 9.894, 0.0], [0.0, 0.0, 26.167]], "sites_fractional": [["W", 0.1697, 0.6688, 0.0558], ["Se", 0.837, 0.3355, 0.9928], ["Se", 0.8362, 0.3367, 0.119], ["W", 0.3377, 0.0031, 0.0553], ["Se", 0.002, 0.6678, 0.9927], ["Se", 0.0033, 0.6701, 0.1192], ["W", 0.1717, 0.1716, 0.0558], ["Se", 0.8348, 0.835, 0.992], ["Se", 0.8351, 0.8337, 0.1198], ["W", 0.3358, 0.502, 0.0559], ["Se", 0.0041, 0.1682, 0.9943], ["Se", 0.0033, 0.1685, 0.1198], ["W", 0.5023, 0.8348, 0.0555], ["Se", 0.169, 0.5017, 0.9923], ["Se", 0.1702, 0.5037, 0.1198], ["W", 0.5022, 0.3351, 0.0553], ["Se", 0.1693, 0.0033, 0.9924], ["Se", 0.1692, 0.0023, 0.1172], ["W", 0.6688, 0.6688, 0.0556], ["Se", 0.3366, 0.3366, 0.9916], ["Se", 0.3371, 0.3361, 0.1197], ["W", 0.8354, 0.0, 0.0566], ["Se", 0.5022, 0.668, 0.992], ["Se", 0.502, 0.6688, 0.1195], ["W", 0.6692, 0.169, 0.0559], ["Se", 0.336, 0.8353, 0.9918], ["Se", 0.3357, 0.8363, 0.1189], ["W", 0.8357, 0.5025, 0.0557], ["Se", 0.504, 0.1693, 0.9915], ["Se", 0.5022, 0.1687, 0.1193], ["W", 0.0002, 0.8346, 0.0555], ["Se", 0.6695, 0.5022, 0.992], ["Se", 0.6683, 0.5015, 0.1184], ["W", 0.0042, 0.3367, 0.0565], ["Se", 0.6707, 0.0024, 0.9927], ["Se", 0.668, 0.0016, 0.1194], ["O", 0.2926, 0.4448, 0.5758], ["Ca", 0.73, 0.7287, 0.8257], ["Ca", 0.9647, 0.2576, 0.3014], ["O", 0.0646, 0.6804, 0.6808], ["O", 0.3374, 0.9929, 0.5754], ["Ca", 0.8641, 0.8274, 0.6027], ["Ca", 0.0517, 0.6631, 0.3211], ["O", 0.5051, 0.2261, 0.723], ["Ca", 0.9951, 0.9683, 0.3319], ["O", 0.6741, 0.4149, 0.8019], ["O", 0.0721, 0.1505, 0.5111], ["O", 0.2829, 0.2347, 0.6315], ["O", 0.9717, 0.2464, 0.395], ["O", 0.176, 0.6203, 0.3837], ["O", 0.419, 0.9743, 0.265], ["O", 0.9558, 0.9519, 0.2453], ["Ca", 0.3905, 0.0996, 0.3244], ["O", 0.3661, 0.2375, 0.2694], ["Si", 0.8575, 0.1141, 0.4234], ["Si", 0.9334, 0.1336, 0.5324], ["Si", 0.6794, 0.7844, 0.7188], ["Si", 0.4039, 0.4814, 0.8306], ["O", 0.8538, 0.1858, 0.6616], ["Ca", 0.1444, 0.9935, 0.536], ["O", 0.5446, 0.0315, 0.6866], ["O", 0.7205, 0.6283, 0.436], ["Ca", 0.2915, 0.1158, 0.7596], ["O", 0.8077, 0.757, 0.3441], ["O", 0.8707, 0.9811, 0.4196], ["O", 0.7416, 0.4608, 0.5398], ["O", 0.6254, 0.1794, 0.3328], ["O", 0.4556, 0.0441, 0.4012], ["O", 0.4182, 0.9892, 0.7749], ["O", 0.298, 0.6251, 0.4746], ["O", 0.6733, 0.494, 0.3489], ["O", 0.7423, 0.5511, 0.2423], ["Si", 0.2589, 0.8678, 0.2571], ["Ca", 0.6757, 0.0039, 0.627], ["Ca", 0.6202, 0.9948, 0.2679], ["Ca", 0.9198, 0.08, 0.7184], ["O", 0.519, 0.918, 0.8591], ["O", 0.1367, 0.2024, 0.3041], ["O", 0.3403, 0.2583, 0.3683], ["O", 0.4786, 0.0115, 0.4931], ["O", 0.4498, 0.2003, 0.8415], ["Si", 0.3589, 0.9884, 0.4527], ["O", 0.3663, 0.4689, 0.6751], ["Ca", 0.6721, 0.8482, 0.3651], ["Si", 0.1966, 0.6631, 0.4426], ["O", 0.1157, 0.8341, 0.8846], ["O", 0.7653, 0.8804, 0.6721], ["O", 0.9394, 0.8197, 0.5231], ["Si", 0.9981, 0.6036, 0.6283], ["Si", 0.2631, 0.3674, 0.6287], ["Si", 0.9667, 0.3037, 0.629], ["O", 0.9443, 0.7577, 0.8059], ["O", 0.4803, 0.8649, 0.5776], ["Ca", 0.1536, 0.5281, 0.548], ["O", 0.4315, 0.3878, 0.7844], ["Si", 0.3027, 0.2979, 0.3111], ["O", 0.6813, 0.1858, 0.7712], ["O", 0.1126, 0.3298, 0.6504], ["Si", 0.3566, 0.6068, 0.6908], ["O", 0.9591, 0.2703, 0.5667], ["Ca", 0.5987, 0.5988, 0.2856], ["Si", 0.7849, 0.6307, 0.3798], ["Ca", 0.3569, 0.99, 0.8601], ["O", 0.316, 0.6544, 0.6404], ["O", 0.511, 0.4554, 0.869], ["O", 0.8237, 0.0271, 0.3099], ["Ca", 0.724, 0.2621, 0.5151], ["O", 0.705, 0.8799, 0.7699], ["O", 0.2766, 0.5938, 0.7425], ["Si", 0.1774, 0.0814, 0.6594], ["O", 0.6025, 0.3994, 0.6298], ["O", 0.3842, 0.4535, 0.4513], ["Ca", 0.9399, 0.4331, 0.4], ["O", 0.0561, 0.5648, 0.4739], ["Ca", 0.9072, 0.6323, 0.7389], ["Ca", 0.7678, 0.8218, 0.4859], ["O", 0.6636, 0.6317, 0.5845], ["Ca", 0.4759, 0.1738, 0.6345], ["O", 0.8256, 0.995, 0.56], ["Ca", 0.9036, 0.6355, 0.488], ["Si", 0.0278, 0.8817, 0.8449], ["O", 0.2261, 0.7164, 0.2709], ["Ca", 0.1789, 0.0692, 0.229], ["O", 0.2445, 0.4021, 0.84], ["O", 0.9167, 0.9165, 0.8678], ["O", 0.5603, 0.778, 0.2922], ["O", 0.5451, 0.6991, 0.4955], ["O", 0.7003, 0.0632, 0.403], ["O", 0.1782, 0.9143, 0.3022], ["O", 0.4733, 0.6859, 0.3975], ["O", 0.2734, 0.0225, 0.6768], ["O", 0.2849, 0.0741, 0.4628], ["O", 0.9365, 0.4359, 0.3173], ["O", 0.4887, 0.641, 0.8224], ["O", 0.7814, 0.3022, 0.8571], ["O", 0.0974, 0.6768, 0.5811], ["O", 0.9236, 0.6307, 0.3933], ["O", 0.9623, 0.1902, 0.7907], ["O", 0.8502, 0.1573, 0.4839], ["Ca", 0.4814, 0.6604, 0.576], ["O", 0.902, 0.1886, 0.891], ["Si", 0.6215, 0.1486, 0.3925], ["O", 0.6037, 0.1268, 0.5767], ["O", 0.9657, 0.4449, 0.6276], ["Ca", 0.074, 0.1681, 0.8558], ["Si", 0.4332, 0.6148, 0.4528], ["Ca", 0.2123, 0.2427, 0.4408], ["Ca", 0.5378, 0.4031, 0.4172], ["Si", 0.7053, 0.5161, 0.5916], ["O", 0.8529, 0.6028, 0.6251], ["O", 0.0688, 0.9935, 0.6175], ["O", 0.5175, 0.7192, 0.7048], ["Ca", 0.0907, 0.412, 0.7782], ["Si", 0.5223, 0.3532, 0.8271], ["Ca", 0.7542, 0.0675, 0.8278], ["Ca", 0.4534, 0.7944, 0.7821], ["Ca", 0.7373, 0.3728, 0.2849], ["Ca", 0.5472, 0.4434, 0.7066], ["O", 0.2032, 0.8936, 0.2044], ["Si", 0.4698, 0.99, 0.5551], ["O", 0.7094, 0.6628, 0.7335], ["O", 0.2493, 0.8261, 0.4496], ["Ca", 0.2723, 0.8317, 0.6408], ["Ca", 0.3479, 0.6475, 0.3224], ["O", 0.3642, 0.4593, 0.3048], ["O", 0.7842, 0.2119, 0.2411], ["O", 0.1248, 0.1145, 0.7116], ["O", 0.6826, 0.28, 0.4298], ["Si", 0.7667, 0.3381, 0.7986], ["O", 0.1597, 0.021, 0.8268], ["O", 0.9026, 0.4416, 0.7697], ["Si", 0.5353, 0.1043, 0.7377], ["H", 0.761, 0.5633, 0.2063], ["H", 0.9108, 0.8602, 0.2332], ["H", 0.8078, 0.2327, 0.2057], ["H", 0.8452, 0.992, 0.2791], ["H", 0.8479, 0.2768, 0.8728], ["H", 0.0664, 0.7524, 0.9044], ["H", 0.8781, 0.1739, 0.9265], ["H", 0.5192, 0.8654, 0.8878]]}, "structure_after_r2scan": {"lattice_angstrom": [[11.424, 0.0, 0.0], [-5.712, 9.894, 0.0], [0.0, 0.0, 26.167]], "sites_fractional": [["W", 0.1888, 0.6867, 0.0572], ["Se", 0.8555, 0.3527, 0.9931], ["Se", 0.8555, 0.3536, 0.1204], ["W", 0.3565, 0.0192, 0.0566], ["Se", 0.0213, 0.6849, 0.9934], ["Se", 0.022, 0.6869, 0.1212], ["W", 0.1906, 0.1886, 0.0561], ["Se", 0.8552, 0.8527, 0.9923], ["Se", 0.8544, 0.8511, 0.1207], ["W", 0.3553, 0.5192, 0.0563], ["Se", 0.024, 0.1867, 0.9937], ["Se", 0.0228, 0.1859, 0.1207], ["W", 0.5199, 0.8512, 0.0564], ["Se", 0.188, 0.5194, 0.9929], ["Se", 0.1893, 0.5199, 0.1208], ["W", 0.521, 0.3517, 0.056], ["Se", 0.1891, 0.0199, 0.9927], ["Se", 0.1891, 0.0208, 0.1185], ["W", 0.6886, 0.6865, 0.056], ["Se", 0.3558, 0.3536, 0.9919], ["Se", 0.3563, 0.3534, 0.1205], ["W", 0.8558, 0.0182, 0.0569], ["Se", 0.5214, 0.6857, 0.9922], ["Se", 0.5216, 0.6857, 0.1203], ["W", 0.6883, 0.1863, 0.0569], ["Se", 0.354, 0.852, 0.9925], ["Se", 0.3549, 0.8532, 0.1212], ["W", 0.8552, 0.5193, 0.0566], ["Se", 0.5227, 0.1856, 0.9923], ["Se", 0.5216, 0.1861, 0.1208], ["W", 0.0206, 0.8518, 0.0565], ["Se", 0.6888, 0.5191, 0.9923], ["Se", 0.6873, 0.5189, 0.1195], ["W", 0.0222, 0.3531, 0.057], ["Se", 0.6878, 0.0183, 0.9936], ["Se", 0.6874, 0.0177, 0.1204], ["O", 0.2949, 0.4411, 0.5734], ["Ca", 0.7181, 0.7212, 0.8229], ["Ca", 0.9611, 0.2507, 0.3008], ["O", 0.066, 0.6787, 0.6817], ["O", 0.337, 0.9913, 0.5756], ["Ca", 0.8629, 0.8275, 0.6021], ["Ca", 0.0455, 0.6555, 0.3198], ["O", 0.5005, 0.2248, 0.7244], ["Ca", 0.9855, 0.9598, 0.3336], ["O", 0.663, 0.4124, 0.8051], ["O", 0.0691, 0.1472, 0.5111], ["O", 0.2838, 0.2324, 0.6309], ["O", 0.9738, 0.2408, 0.3953], ["O", 0.1721, 0.6131, 0.3836], ["O", 0.4153, 0.9672, 0.2647], ["O", 0.9461, 0.9388, 0.2467], ["Ca", 0.3871, 0.0923, 0.3244], ["O", 0.3621, 0.2292, 0.269], ["Si", 0.856, 0.1091, 0.423], ["Si", 0.93, 0.1302, 0.532], ["Si", 0.6689, 0.7805, 0.7168], ["Si", 0.3908, 0.4762, 0.8296], ["O", 0.8532, 0.1858, 0.6617], ["Ca", 0.1433, 0.9921, 0.5353], ["O", 0.5467, 0.0334, 0.6888], ["O", 0.7177, 0.6177, 0.4381], ["Ca", 0.2849, 0.1127, 0.7598], ["O", 0.7982, 0.7492, 0.3464], ["O", 0.8686, 0.9755, 0.4191], ["O", 0.7479, 0.4609, 0.5431], ["O", 0.6217, 0.1754, 0.3332], ["O", 0.4531, 0.0373, 0.4014], ["O", 0.4096, 0.9867, 0.7749], ["O", 0.297, 0.6233, 0.4748], ["O", 0.6679, 0.486, 0.3502], ["O", 0.757, 0.5586, 0.2463], ["Si", 0.2555, 0.8608, 0.256], ["Ca", 0.6734, 0.0023, 0.6275], ["Ca", 0.6167, 0.9896, 0.267], ["Ca", 0.9167, 0.0763, 0.718], ["O", 0.5082, 0.9109, 0.8578], ["O", 0.133, 0.1948, 0.3031], ["O", 0.335, 0.2508, 0.3679], ["O", 0.4744, 0.0001, 0.4931], ["O", 0.4396, 0.1949, 0.8438], ["Si", 0.3561, 0.9818, 0.4529], ["O", 0.363, 0.4671, 0.6732], ["Ca", 0.6653, 0.8445, 0.3649], ["Si", 0.1935, 0.6576, 0.4424], ["O", 0.1009, 0.8295, 0.8819], ["O", 0.7623, 0.8782, 0.6717], ["O", 0.9379, 0.8181, 0.5229], ["Si", 0.9967, 0.6024, 0.6292], ["Si", 0.2628, 0.3641, 0.6264], ["Si", 0.965, 0.3015, 0.6279], ["O", 0.9361, 0.7589, 0.8013], ["O", 0.478, 0.8623, 0.5795], ["Ca", 0.1562, 0.5326, 0.5502], ["O", 0.4186, 0.3792, 0.7851], ["Si", 0.2994, 0.2908, 0.3106], ["O", 0.6716, 0.184, 0.7759], ["O", 0.1113, 0.3247, 0.6471], ["Si", 0.3481, 0.6026, 0.6877], ["O", 0.9526, 0.267, 0.5656], ["Ca", 0.6006, 0.5964, 0.2877], ["Si", 0.7797, 0.6224, 0.3811], ["Ca", 0.3465, 0.9829, 0.8593], ["O", 0.3016, 0.6432, 0.6368], ["O", 0.4939, 0.4495, 0.8698], ["O", 0.8192, 0.0208, 0.3096], ["Ca", 0.7302, 0.2644, 0.5164], ["O", 0.6917, 0.8736, 0.7683], ["O", 0.2693, 0.5892, 0.7398], ["Si", 0.1768, 0.0799, 0.6588], ["O", 0.5987, 0.3969, 0.6309], ["O", 0.3794, 0.4486, 0.4502], ["Ca", 0.94, 0.4283, 0.4], ["O", 0.0542, 0.5592, 0.4745], ["Ca", 0.897, 0.6294, 0.7348], ["Ca", 0.7649, 0.815, 0.4851], ["O", 0.6651, 0.6302, 0.585], ["Ca", 0.4761, 0.1718, 0.635], ["O", 0.8229, 0.9926, 0.5604], ["Ca", 0.9043, 0.6328, 0.489], ["Si", 0.0156, 0.8797, 0.8419], ["O", 0.2208, 0.7088, 0.2698], ["Ca", 0.1702, 0.0571, 0.2323], ["O", 0.2311, 0.4002, 0.8385], ["O", 0.9014, 0.9108, 0.8643], ["O", 0.5571, 0.7728, 0.2916], ["O", 0.5427, 0.6938, 0.4948], ["O", 0.7001, 0.0602, 0.402], ["O", 0.1747, 0.908, 0.3007], ["O", 0.469, 0.6801, 0.3967], ["O", 0.2724, 0.0209, 0.6768], ["O", 0.285, 0.0699, 0.4635], ["O", 0.9335, 0.4281, 0.3176], ["O", 0.478, 0.6349, 0.8195], ["O", 0.7855, 0.3162, 0.8598], ["O", 0.0912, 0.6781, 0.5811], ["O", 0.9206, 0.6248, 0.3928], ["O", 0.9523, 0.1885, 0.7896], ["O", 0.8469, 0.1519, 0.4832], ["Ca", 0.4825, 0.658, 0.575], ["O", 0.8845, 0.1741, 0.8913], ["Si", 0.6188, 0.1439, 0.3929], ["O", 0.6026, 0.1247, 0.5762], ["O", 0.9686, 0.4452, 0.6272], ["Ca", 0.0628, 0.1668, 0.855], ["Si", 0.4295, 0.6098, 0.4522], ["Ca", 0.2033, 0.2401, 0.4382], ["Ca", 0.5312, 0.3934, 0.4181], ["Si", 0.7053, 0.5141, 0.5937], ["O", 0.8496, 0.5983, 0.6298], ["O", 0.0682, 0.991, 0.617], ["O", 0.5088, 0.7208, 0.7002], ["Ca", 0.0787, 0.4106, 0.7756], ["Si", 0.5096, 0.3477, 0.8291], ["Ca", 0.7447, 0.0579, 0.8262], ["Ca", 0.4435, 0.7901, 0.7798], ["Ca", 0.7347, 0.3675, 0.285], ["Ca", 0.537, 0.4374, 0.7069], ["O", 0.2004, 0.8871, 0.203], ["Si", 0.4685, 0.9867, 0.5552], ["O", 0.695, 0.6569, 0.7322], ["O", 0.2435, 0.8203, 0.4489], ["Ca", 0.269, 0.8303, 0.6401], ["Ca", 0.3434, 0.6399, 0.3212], ["O", 0.3622, 0.4524, 0.3042], ["O", 0.7802, 0.2077, 0.2407], ["O", 0.1228, 0.1135, 0.7106], ["O", 0.6793, 0.2734, 0.4311], ["Si", 0.7585, 0.339, 0.801], ["O", 0.148, 0.0212, 0.8262], ["O", 0.8898, 0.4397, 0.7688], ["Si", 0.5306, 0.1036, 0.7395], ["H", 0.7915, 0.5838, 0.2122], ["H", 0.9031, 0.846, 0.2357], ["H", 0.8074, 0.2326, 0.2058], ["H", 0.8387, 0.9835, 0.2788], ["H", 0.8378, 0.2741, 0.8746], ["H", 0.0504, 0.742, 0.8977], ["H", 0.8505, 0.1447, 0.9252], ["H", 0.5094, 0.8575, 0.8861]]}, "definitions": "The barrier for holes is the channel's valence edge less the insulator's, and that for electrons is the insulator's conduction edge less the channel's. By our own rule, the glass's valence edge passes over one filled level for every 20 anions, which in oxides usually puts it 0.2 to 0.7 eV under the highest, and with nitrogen can put it further. Its conduction edge passes over up to as many empty levels that are spread over fewer than ten atoms.", "run_times": ["r²SCAN and HSE06 on the channel in our DFT code, 2 runs (3 to 12 atoms): 24 to 45 s each on 16 vCPUs (AMD EPYC, Intel Xeon).", "melt, quench and vibrations of the glass with PET-MAD, 6 runs (113 atoms): 1,828 to 2,548 s each on 4 vCPUs (AMD EPYC).", "r²SCAN relaxation of the glass in our DFT code, 6 runs (113 atoms): 233 to 663 s each on 16 vCPUs (AMD EPYC, Intel Xeon).", "levels of the glass in our DFT code, once with HSE06 and twice with dielectric-dependent PBE0, 6 runs (113 atoms): 206 to 513 s each on 16 vCPUs (AMD EPYC, Intel Xeon).", "melt and quench of the film with PET-MAD, 16 runs (144 atoms): 1,176 to 3,022 s each on 4 vCPUs (AMD EPYC, Intel Xeon).", "relaxation of the sheet on the film with PET-MAD and D3, 16 runs (180 atoms): 320 to 656 s each on 4 vCPUs (AMD EPYC, Intel Xeon).", "r²SCAN+rVV10 relaxation of the stack in our DFT code, 16 runs (180 atoms): 82 to 363 s each on 16 vCPUs (AMD EPYC, Intel Xeon)."]}